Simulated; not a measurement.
{"formula": "V3Si", "space_group": "Pm-3n", "property": "relaxed structure and ground state", "method": {"name": "r²SCAN0", "program": "dft", "in_general": "The crystal is relaxed with density functional theory in a plane-wave PAW code, using r²SCAN0, a hybrid of r²SCAN with a quarter of exact exchange, with spin. DFT starts from a learned potential's guess (PET-MAD or PET-OMat) where that lies near the starting structure, and from the starting structure too where the guess goes far. A few collinear magnetic orders are tried wherever a moment survives, and the relaxation keeps the starting symmetry unless such an order lowers it. All this is at 0 K, for perfectly ordered crystals, without zero-point energy, spin–orbit coupling, a Hubbard U or long-range dispersion forces. Here r²SCAN relaxes each crystal first and searches its magnetic orders. r²SCAN0 then relaxes it again on a coarser k-mesh, and its energy is corrected to the usual mesh by the change that r²SCAN shows between the two. In HSE06, where we tested it, that leaves an error of about 2 meV per atom in an insulator, and up to 20 in a metal. Where both functionals give a crystal no moments and a gap of over 0.15 eV, and r²SCAN shows that the coarser mesh displaces its structure, that is corrected in the same way."}, "notes": ["r²SCAN0 began from r²SCAN's result, and ran on a coarser k-mesh. Its energy is corrected to the usual mesh by the change that r²SCAN shows between the two, which in a metal leaves it uncertain by 5 to 20 meV per atom."], "structure": {"cell": {"a": 4.646}, "sites": [["V", "6c", 0.25, 0, 0.5], ["Si", "2a", 0, 0, 0]], "relaxed_in": "r²SCAN0", "starting_structure": "a measured one from the Crystallography Open Database", "before_relaxation": {"space_group": "Pm-3n", "cell": {"a": 4.732}, "sites": [["V", "6c", 0.25, 0, 0.5], ["Si", "2a", 0, 0, 0]]}}, "values": {"volume_Å3_per_atom": 12.54, "density_g_per_cm3": 5.99, "formation_energy_eV_per_atom": -0.55, "band_gap_eV": 0.0, "magnetic_order": "ferromagnetic", "net_spin_moment_μB_per_formula_unit": 0.63, "largest_atomic_spin_moment_μB": 0.15}, "measured": ["Measured at an unlisted temperature: a = 4.732 Å (Kitchingman et al., Journal of Applied Crystallography 12, 473, 1979; COD 2300555). The relaxed volume is 5.3% smaller."], "notes_on_the_results": {"notes": ["Relaxed V₃Si: space group Pm-3n, 8 atoms in the primitive cell, 12.54 Å³ per atom, 5.99 g/cm³", "Neighbours: V has 10 V (2 at 2.32 and 8 at 2.85 Å) and 4 Si at 2.60 Å. Si has 12 V at 2.60 Å [icosahedron].", "Formation energy: −0.550 eV per atom, from bcc V (space group Im-3m, ferromagnetic in the lowest state that our search found in r²SCAN0, unlike the real metal) and Si (space group Fd-3m).", "Magnetism: ferromagnetic, with a net moment of 0.63 μB per formula unit (μ₀M = 0.146 T). The moments within atomic spheres, whose radii are about 0.4 of each atom's shortest bond and so grow with it, are V 0.15 μB. This order is the lowest that a search in r²SCAN found from ten collinear starts. In r²SCAN itself, the state without moments lies 3.8 meV per V above parallel spins.", "r²SCAN had relaxed the crystal to 12.79 Å³ per atom.", "Band gap (r²SCAN0): none, so it is a metal."]}, "run_times": {"this_calculation": ["r²SCAN single point, 15 runs (8 atoms): from 2 s (108 k-points) to 1.9 min (500 k-points, spin-polarised, light settings) on 4 vCPUs, summing to 6.8 min.", "r²SCAN single point, 3 runs (16 atoms, spin-polarised, light settings): from 24 s (6×6×6 k-mesh) to 69 s (250 k-points) on 16 vCPUs (AMD EPYC), summing to 2.1 min.", "r²SCAN relaxation (8 atoms, 500 k-points, spin-polarised, 3 steps): 7 s on 16 vCPUs (AMD EPYC).", "r²SCAN0 single point, 2 runs (8 atoms, 108 k-points): 20 s and 77 s (spin-polarised) on 16 vCPUs (AMD EPYC).", "r²SCAN0 relaxation, 2 runs (8 atoms, 108 k-points, 4 steps): 87 s and 3.6 min (spin-polarised) on 16 vCPUs.", "Together these used 2.8 vCPU-hours."]}}